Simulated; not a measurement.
{"formula": "Sc2Ir3Si4", "space_group": "Cmce", "property": "Mössbauer parameters", "of": {"nucleus": "193Ir"}, "method": {"name": "r²SCAN", "program": "dft", "known_error": "These runs use's own PAW data, which differ from the ground state's."}, "notes": ["Spin–orbit coupling is left out, which can move the gradients at and beside Ir. In our tests it moved some heavy elements' by next to nothing, and Bi's in Bi₂Se₃ by over half."], "values": {"sites": {"Ir1": {"isomer_shift_mm_per_s": 0.5, "quadrupole_splitting_mm_per_s": -2.02, "Vzz_1e21_V_per_m2": -12.9, "asymmetry": 0.34, "Vzz_axis": "at 35° to its shortest bond (to Si)"}, "Ir2": {"isomer_shift_mm_per_s": 0.44, "quadrupole_splitting_mm_per_s": 4.36, "Vzz_1e21_V_per_m2": 28.3, "asymmetry": 0.06, "Vzz_axis": "along c"}}, "mean_isomer_shift_mm_per_s": 0.46}, "structure": {"cell": {"a": 5.482, "b": 14.289, "c": 6.969}, "sites": [["Sc", "8f", 0, 0.1039, 0.4028], ["Ir", "4a", 0, 0, 0], ["Ir", "8e", 0.25, 0.2669, 0.25], ["Si", "8e", 0.25, 0.4356, 0.25], ["Si", "8f", 0, 0.1776, 0.0257]], "relaxed_in": "r²SCAN", "starting_structure": "a calculated one from the Alexandria database"}, "ground_state": {"method": "r²SCAN", "program": "dft", "energy_above_hull_meV_per_atom": 45, "magnetic_order": "none"}, "notes_on_the_results": {"notes": ["The parameters are for atoms at rest. Velocities are for the γ ray of 73 keV. The splitting has the sign of eQVzz, for the ground level's tabulated quadrupole moment Q of +751 mb (Stone, IAEA, INDC(NDS)-0833, 2021). A site's number counts its element's sites in the structure's order.", "By Löwdin's projections in the DFT code, Ir1's d orbitals hold 8.12 electrons, and dxy + dx²−y² − (dxz + dyz)/2 − dz² is +0.05, with z along the axis of Vzz; Ir2's d orbitals hold 8.11 electrons, and dxy + dx²−y² − (dxz + dyz)/2 − dz² is −0.07, with z along the axis of Vzz. These counts move charge from anions to cations, so they compare only between sites with like neighbours, and to about 0.03 electron. A positive imbalance makes Vzz more positive, but uneven p orbitals, which aren't counted, often outweigh it.", "The isomer shift is against Ir metal, from the density at the nucleus by a straight line that is fitted to the measured shifts of 7 sites. So few sites make the known error itself unsure, and five of them are complex ions, which we calculated in salts of our own choice."]}, "run_times": {"this_property": ["r²SCAN single point with electric field gradients (18 atoms, 756 k-points): 2.8 min on 4 vCPUs (Intel Xeon).", "r²SCAN single point with electric field gradients on a coarser k-mesh as a check (18 atoms, 320 k-points): 38 s on 4 vCPUs (Intel Xeon).", "r²SCAN single point (18 atoms, 320 k-points): 17 s on 16 vCPUs (AMD EPYC).", "Together these used 18 vCPU-minutes."]}}